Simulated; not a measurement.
{"formula": "Na2SnCl6", "space_group": "P2_1/c", "property": "orbital make-up of the electronic states", "method": {"name": "r²SCAN+rVV10, with Löwdin's projections of the states", "program": "our DFT code", "known_error": "In our tests on 61 crystals, our DFT code and VASP agreed within 0.05 eV on a centre and 1 point on a share nine times in ten, but another choice of orbitals often changes a share by 10 to 60% of itself, and typically moves a centre by 0.1 eV, or by 0.3 for an early metal's d and 0.7 for a metal's p."}, "notes": ["Our DFT code projects the states on free atoms' orbitals, made orthogonal by Löwdin's method, and our own script averages over energy, so counts and shares are approximate.", "A shell's centre is the mean energy of the middle 80% of its filled states, over all its element's atoms, and its marks are the means around their 10% and 90% points. Its count includes its share of the bonds, so a formally empty shell has one too.", "Energies are from the valence-band top, and states are counted down to −17 eV. A shell may have gaps between its marks, so its centre is a mean and needn't be a level. Weight in a distant band can pull a mark far out, and the centre too.", "The shares of the highest filled and the lowest empty state are means over any states that are degenerate with them. Those within 0.3 eV can differ, since a flatter band nearby can outweigh that state.", "The rest of the states lies in shells that aren't named, such as most elements' outer s, or in no orbital, as between the atoms. Most metals' empty p shells aren't projected on, so their neighbours' counts and shares take in part of that weight.", "These states are calculated without spin–orbit coupling, which would split Sn 5p.", "The remaining notes are on the crystal's structure and ground state.", "The gap of a halide in r²SCAN+rVV10 is typically 25 to 35% too narrow, by our tests."], "caution": "The crystal's structure or ground state is in some doubt; see the notes after the results.", "values": {"filled_shells": {"Sn 5s": {"electrons_per_atom": 1.0, "centre_eV": -7.49, "lower_mark_eV": -14.4, "upper_mark_eV": -5.9}, "Sn 5p": {"electrons_per_atom": 1.8, "centre_eV": null, "lower_mark_eV": null, "upper_mark_eV": -2.8}, "Cl 3p": {"electrons_per_atom": 5.5, "centre_eV": -1.21, "lower_mark_eV": -3.2, "upper_mark_eV": -0.2}}, "shares_within_0.3_eV_of_the_valence_band_top_percent": {"Cl 3p": 99, "the rest": 1}, "shares_within_0.3_eV_of_the_conduction_band_bottom_percent": {"Cl 3p": 50, "Sn 5s": 42, "the rest": 8}, "shares_of_the_highest_filled_state_percent": {"Cl 3p": 100}, "shares_of_the_lowest_empty_state_percent": {"Cl 3p": 44, "Sn 5s": 39, "the rest": 17}}, "structure": {"cell": {"a": 6.534, "b": 6.911, "c": 11.332, "beta": 121.98}, "sites": [["Na", "4e", 0.3068, 0.0926, 0.7664], ["Sn", "2a", 0, 0, 0], ["Cl", "4e", 0.1047, 0.0393, 0.24], ["Cl", "4e", 0.2381, 0.702, 0.0637], ["Cl", "4e", 0.3594, 0.1886, 0.0571]], "relaxed_in": "r²SCAN+rVV10", "starting_structure": "a calculated one from the Open Quantum Materials Database"}, "ground_state": {"method": "r²SCAN+rVV10", "program": "our DFT code", "energy_above_hull_meV_per_atom": 0, "magnetic_order": "none"}, "notes_on_the_results": {"notes": ["Part of Sn 5p lies far down, among the s bands, which pull its lower mark down to −13.8 eV, and can pull its centre too, which comes out at −6.62 eV, so neither is given as a value.", "The remaining notes are on the crystal's structure and ground state.", "Learned potentials relaxed some other structures of this formula and put them higher, and DFT didn't calculate them, so one may still be lower."]}, "run_times": {"this_property": ["Our DFT code, r²SCAN+rVV10 single point with density of states (18 atoms, 48 k-points, 432-point k-mesh for the density of states): 42 s on 16 vCPUs (Intel Xeon)."]}}